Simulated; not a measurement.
{"formula": "Mg", "space_group": "P6_3/mmc", "property": "the elastic constants, and the bulk, shear and Young's moduli", "method": {"name": "small strains, starting from the crystal as relaxed in vdW-DF3-opt2", "program": "VASP 6.6.1", "run_in": "vdW-DF3-opt2", "as_run": ["VASP strained the relaxed crystal, in vdW-DF3-opt2."], "in_general": "The cell is strained slightly along each independent direction, its atoms are relaxed, and the elastic constants are read from the stresses, in the ground state's own method and magnetic order. The moduli are Hill's means for a dense polycrystal at 0 K. They say how a perfect crystal gives at first, and nothing of when it yields or breaks. Our DFT code, VASP or ABINIT gives the forces and stresses, and our own scripts fit the constants to them. Outside our DFT code they also relax the atoms, and they correct VASP's stress for its cutoff."}, "notes": ["VASP strained the relaxed crystal, in vdW-DF3-opt2."], "values": {"bulk_modulus_in_GPa": 36, "shear_modulus_in_GPa": 17, "Young's_modulus_in_GPa": 45}, "structure": {"cell": {"a": 3.17, "c": 5.207}, "sites": [["Mg", "2c", "1/3", "2/3", 0.25]], "relaxed_in": "vdW-DF3-opt2", "starting_structure": "a measured one from the Crystallography Open Database"}, "notes_on_the_results": {"notes": ["Elastic constants in GPa (atoms relaxed under strains of about 2%, x along a and y in the plane of a and b): C₁₁ = 60.4, C₁₂ = 27.5, C₁₃ = 20.9, C₃₃ = 60.8, C₄₄ = 16.5.", "A polycrystal, by Hill's mean: bulk modulus 35.5 GPa, shear modulus 17.3 GPa, Young's modulus 44.7 GPa, Poisson's ratio 0.29."]}, "run_times": {"this_calculation": ["The learned potential PET-OMat, finite-difference Hessian to precondition DFT's relaxation, 4 runs (2 atoms): 1 to 11 s each on 4 vCPUs (AMD EPYC), summing to 24 s.", "VASP, vdW-DF3-opt2 relaxation in a fixed cell for the elastic constants, 4 runs (2 atoms, 10,816 k-points): from 53 s (1 step) to 9.4 min (4 steps) on 16 vCPUs (AMD EPYC), summing to 18 min.", "Together these used 4.7 vCPU-hours."]}}